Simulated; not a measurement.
{"fragment": "CHOH", "formula": "CH2O", "covered_by": "CH2CHCHCH2*, 2 in the cell, or 2.0 a nm²", "face": "Ru(0001)", "about": "Part of a network of reactions for the thermal atomic layer deposition of Ru on itself. The slab was cut from the crystal at rev-vdW-DF2's lattice (a = 2.711, c = 4.276 Å), and is 6.4 Å thick, with its lowest 50% of atoms held. In rev-vdW-DF2's tests of this slab with Cl, CO and an adatom, a finer k-mesh than the energies' moved an energy of adsorption by up to 0.01 eV (0.5%), a wider cell (where the site was the same) by 0.01 eV (0.6%), and more held layers by 0.07 eV (3.3%), where the percentages are of those energies' mean size.", "method": "Plane-wave PAW DFT in our DFT code. rev-vdW-DF2 made the structures and vibrations, from starts that learned potentials proposed, and r²SCAN+rVV10, optB88-vdW and RPBE are single points on those structures. optB88-vdW is close kin to rev-vdW-DF2, so their agreement shows little. RPBE has no dispersion, so it binds large fragments too weakly, to the slab and to each other. A star marks what is adsorbed. Energies are electronic, with no zero-point energy unless they say so. PET-MAD ran with D3 dispersion. The slab is Ru64, with its lowest 32 atoms held, in a cell of 1.02 nm² by 22.5 Å, with a dipole correction. Its k-mesh is 2×2 shifted for structures and 3×3 shifted for energies, which are extrapolated from a Gaussian smearing of 0.2 eV. Each energy had a search for lower electronic states. rev-vdW-DF2's also tested for a magnet, and the other methods have spin only where it found one. In a bond or a structure the slab's atoms are marked (s) and the layer's (l), and z is from the slab's highest atom under the layer alone. Atoms count as bonded within 1.22 times the sum of their covalent radii plus 0.1 Å, and hollows of different stacking aren't told apart. Wavenumbers are with the slab held still, so by the reduced mass the stretch of a bond to one of its atoms is too low, by up to about half where that atom is much the lighter. The layer is held still too, so the stretch of a heavy atom's bond to one of its light atoms can be several times too low. The layer's copies are spectators, and whatever the equation names is added to them. Every structure has that same count, which stay whole on the slab but are arranged anew, and its energy is taken against the layer alone, as its own search arranged it, which needn't be the lowest way. What is added can squeeze the spectators into the rest of a small cell, which can cost more than on a wide face at this coverage. Only a metal atom that is added, bare or in a complex, may bond to spectators, and not if one of its ligands is their like. Any other bond to one counts as another species, and so as another step. Whether such a layer would form, or last at a process's temperature, isn't tested here.", "the_layer_alone_in_rev-vdW-DF2": {"copies_by_their_bonds": {"C to 1 Ru (×2); C to 2 Ru; C to 3 Ru": 2}}, "known_errors": ["Against 9 binding energies of H, O and small molecules on Ru, Rh and Ir, derived from measurements, the mean absolute error was 0.33 eV (29% of the mean size) in rev-vdW-DF2, 0.49 (43%) in r²SCAN+rVV10, 0.33 (29%) in optB88-vdW and 0.29 (25%) in RPBE. In rev-vdW-DF2, all of them were too strong. RPBE's error is mostly that of NH₃ and two alkanes, which it binds too weakly or not at all. In rev-vdW-DF2, 7 differences between them of over 0.2 eV (0.61 on average) were 25% off, and 100% had the right sign. So rev-vdW-DF2 missed our pass mark (0.2 eV and 25%, with differences under 50% off and 85% right in sign). Trends between faces are barely tested. No measured case had a halogen, a precursor or a large ligand, or was on Mo or a compound.", "That check is of clean faces. Among spectators only two values were checked, water's binding among O on Ru and CO's barrier to burning among O on Rh (with 0.44 of a layer, against the measured 0.5), and the mean absolute error was 0.18 eV (20% of the mean size) in rev-vdW-DF2, 0.33 (37%) in r²SCAN+rVV10, 0.18 (21%) in optB88-vdW and 0.27 (30%) in RPBE. These are too few for a pass.", "A lower arrangement may exist. A fragment that is no step's reactant has seldom had such a start.", "Of 161 random states and tops on covered faces, a search twice as long from another seed found one lower by over 0.1 eV for 29 (18%), by 1.12 eV at most, and only a higher one for 25. It found one for 1 of the 2 that had none.", "In 14 random cases with no spin in the narrower cells, VASP's r²SCAN+rVV10 gave the saddles' heights over their two ends within 0.008 eV of this program's on average (1.0% of their mean size), and 0.04 eV at worst."], "search": "The learned potential PET-MAD relaxed 72 starts, and then 32 changes to the lowest. Some were set aside, as it broke up (1 start). Another learned potential relaxed the lowest again. DFT relaxed 5 of the proposed structures.", "reaction": "CH4(g) + H2O(g) → CHOH* + 2 H2(g)", "its_energy_eV": {"covered": {"rev-vdW-DF2": 1.34, "r²SCAN+rVV10": 1.41, "optB88-vdW": 1.34, "RPBE": 2.24, "range": "0.90 eV, 57% of their mean size (0.07 eV without RPBE)", "signs": "agree"}, "clean": {"rev-vdW-DF2": 1.15, "r²SCAN+rVV10": 1.19, "optB88-vdW": 1.17, "RPBE": 1.98}}, "rise_from_the_clean_face_eV": {"rev-vdW-DF2": 0.19, "r²SCAN+rVV10": 0.22, "optB88-vdW": 0.18, "RPBE": 0.27, "range": "0.09 eV, 42% of their mean size (0.04 eV without RPBE)", "signs": "agree"}, "in_rev-vdW-DF2": {"bonded": "C to 2 Ru; O to 1 Ru", "bonded_on_the_clean_face": "C to 2 Ru; O to 1 Ru", "bonds_to_the_slab_Å": {"C1–Ru(s)": [2.06, 2.08], "O3–Ru(s)": [2.25]}, "own_bonds_Å": {"C1–H2": 1.11, "C1–O3": 1.49, "O3–H4": 0.98}, "bader_charge_e": -0.47, "bader_charges_e": {"C1": -0.01, "H2": 0.02, "O3": -1.02, "H4": 0.54}, "work_function_eV": {"the_layer_alone": 3.98, "with_it": 3.84}, "wavenumbers_cm-1": "175 186 309 376 517 545 619 750 1098 1199 2896 3469", "to_the_nearest_spectators_Å": ["H2–H(l) 2.41", "O3–H(l) 3.08"], "structure_Å": "C1 0.00 0.00 1.57; H2 -0.01 -0.68 2.44; O3 0.00 1.39 2.09; H4 -0.91 1.59 2.40; Ru(s) -1.38 -0.30 0.04; Ru(s) 1.30 -0.26 0.00; Ru(s) -0.01 2.10 -0.05; H(l) 0.62 -2.99 2.22; H(l) 2.95 2.24 1.94"}, "doubts": ["Some of these results are doubtful; see the notes after them."], "notes_on_the_results": {"doubts": ["In rev-vdW-DF2 3 of 5 starts of CHOH* didn't stay as they were. The lowest of those became COH* + H*, 0.74 eV below the given state, which may be short-lived.", "In rev-vdW-DF2 1 of 4 starts of CHOH* on the clean face didn't stay as they were. The lowest of those became COH* + H*, 0.90 eV below the given state, which may be short-lived."]}, "run_times": ["a search for a fragment's layers with the learned potential PET-MAD (124 atoms): 1,649 s on 16 vCPUs (AMD EPYC).", "anneals by molecular dynamics, and relaxations with a learned potential, and not DFT (84 atoms): 85 s on one shared H100.", "relaxations with a learned potential, and not DFT, 2 runs (84 to 88 atoms): 1 s each on one shared H100.", "rev-vdW-DF2 relaxation of a slab in our DFT code, 9 runs (84 to 88 atoms): 66 to 309 s each on 16 vCPUs (AMD EPYC, Intel Xeon).", "rev-vdW-DF2 single point on a slab in our DFT code, with a search for lower electronic states, 4 runs (84 to 88 atoms): 41 to 842 s each on 16 vCPUs (AMD EPYC, Intel Xeon).", "a search for a fragment's poses with the learned potential PET-MAD (68 atoms): 105 s on 16 vCPUs (AMD EPYC).", "a search for a fragment's poses among spectators with the learned potential PET-MAD (88 atoms): 254 s on 16 vCPUs (AMD EPYC).", "r²SCAN+rVV10 single point on a slab in our DFT code, with a search for lower electronic states, 2 runs (84 to 88 atoms): 169 to 284 s each on 16 vCPUs (Intel Xeon).", "optB88-vdW single point on a slab in our DFT code, with a search for lower electronic states, 2 runs (84 to 88 atoms): 76 to 111 s each on 16 vCPUs (AMD EPYC, Intel Xeon).", "RPBE single point on a slab in our DFT code, with a search for lower electronic states, 2 runs (84 to 88 atoms): 34 to 71 s each on 16 vCPUs (Intel Xeon).", "rev-vdW-DF2 force constants of an adsorbate by finite differences in our DFT code (88 atoms): 752 s on 16 vCPUs (Intel Xeon)."]}